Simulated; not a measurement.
{"formula": "LaPtAl5", "space_group": "P4/mmm", "property": "orbital make-up of the electronic states", "method": {"name": "r²SCAN, with Löwdin's projections of the states", "program": "our DFT code", "known_error": "In our tests on 61 crystals, our DFT code and VASP agreed within 0.05 eV on a centre and 1 point on a share nine times in ten, but another choice of orbitals often changes a share by 10 to 60% of itself, and typically moves a centre by 0.1 eV, or by 0.3 for an early metal's d and 0.7 for a metal's p."}, "notes": ["Our DFT code projects the states on free atoms' orbitals, made orthogonal by Löwdin's method, and our own script averages over energy, so counts and shares are approximate.", "A shell's centre is the mean energy of the middle 80% of its filled states, over all its element's atoms, and its marks are the means around their 10% and 90% points. Its count includes its share of the bonds, so a formally empty shell has one too.", "Energies are from the Fermi level, and states are counted down to −12 eV, or −17 for La 5d and Al 3p. A shell may have gaps between its marks, so its centre is a mean and needn't be a level. Weight in a distant band can pull a mark far out, and the centre too.", "Densities of states are of both spins, and are converged to about 5%, except beside narrow peaks and in dips. Those at the Fermi level are averaged over about 0.1 eV, so beside a steep edge they take in its tail.", "The rest of the states lies in shells that aren't named, such as most elements' outer s, or in no orbital, as between the atoms. Most metals' empty p shells aren't projected on, so their neighbours' counts and shares take in part of that weight.", "The d shell of La is wide enough to take in part of the neighbours' states, so its weight in the filled states and at the Fermi level can be too high.", "The f shell of La is empty in the free atom, so its count is mixed in from other states, and its weight in the filled states and at the Fermi level depends much on the projection.", "These states are calculated without spin–orbit coupling, which would split Pt 5d."], "structure": {"cell": {"a": 4.386, "c": 7.088}, "sites": [["La", "1a", 0, 0, 0], ["Pt", "1b", 0, 0, 0.5], ["Al", "1c", 0.5, 0.5, 0], ["Al", "4i", 0, 0.5, 0.3069]], "relaxed_in": "r²SCAN", "starting_structure": "a calculated one from the Alexandria database"}, "values": {"filled_shells": {"La 5d": {"electrons_per_atom": 2.9, "centre_eV": -2.7, "lower_mark_eV": -6.1, "upper_mark_eV": -0.7}, "La 4f": {"electrons_per_atom": 0.2, "centre_eV": -1.44, "lower_mark_eV": -4.5, "upper_mark_eV": -0.1}, "Pt 5d": {"electrons_per_atom": 9.0, "centre_eV": -4.94, "lower_mark_eV": -6.4, "upper_mark_eV": -3.1}, "Al 3p": {"electrons_per_atom": 2.0, "centre_eV": -3.57, "lower_mark_eV": -8.6, "upper_mark_eV": -0.9}}, "states_at_the_fermi_level_per_eV_per_atom": 0.38, "mean_states_per_eV_per_atom_in_ranges_from_the_fermi_level": {"−1.5 to 0 eV": 0.31, "−0.3 to 0 eV": 0.31, "0 to 0.3 eV": 0.35, "0 to 1.5 eV": 0.39}, "shares_at_the_fermi_level_percent": {"Al 3p": 51, "La 5d": 18, "La 4f": 7, "Pt 5d": 6, "the rest": 18}, "states_at_the_fermi_level_per_eV_per_atom_of_its_element": {"La 5d": 0.48, "La 4f": 0.18, "Pt 5d": 0.17, "Al 3p": 0.27}}, "ground_state": {"method": "r²SCAN", "program": "our DFT code", "energy_above_hull_meV_per_atom": 118, "magnetic_order": "none"}, "notes_on_the_results": {"notes": ["Within 1.5 eV of the Fermi level the density of states, per eV and atom and averaged over about 0.1 eV, is highest (0.64) at the lower end of that range. Within 1.5 eV of the Fermi level it is lowest (0.22) at −0.40 eV."]}, "run_times": {"this_property": ["Our DFT code, r²SCAN single point with density of states (7 atoms, 320 k-points, 2,250-point k-mesh for the density of states): 32 s on 4 vCPUs (Intel Xeon)."]}}